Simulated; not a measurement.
{"formula": "LaAuAl", "space_group": "Imm2", "property": "relaxed structure and formation energy", "method": {"name": "r²SCAN", "program": "our DFT code", "known_error": "On alloys and other crystals with few anions or none in our tests, it missed measured formation enthalpies by 0.05 eV per atom and volumes by 1.5% on average. Its competing phases and elements may have used any of our builds. Put on one zero, their energies agreed within 0.13 meV per atom in nine of ten, but about one magnetic run in fifty ended in another state."}, "notes": ["The values with spin–orbit coupling rest on a further run, with no atom moved. All the others leave it out. In our tests on six compounds, our DFT code and VASP differed by 0.01 eV per atom on average in the coupling's effect on the formation energy.", "The hull is built from a list of measured and predicted phases of these elements, in the same method. Most of those were relaxed by a learned potential and then loosely by DFT, which in a few left the potential's cell as it was.", "In our tests the cohesive energies of 22 transition metals missed by 0.4 eV per atom on average, and a compound carries its elements' errors in proportion.", "The states at the Fermi level are averaged over about 0.1 eV.", "A label such as La1 counts that element's sites, in the structure's order.", "The formation energy is relative to double hcp La, fcc Au and fcc Al."], "structure": {"cell": {"a": 4.649, "b": 7.726, "c": 7.909}, "sites": [["La", "2a", 0, 0, 0], ["La", "2b", 0, 0.5, 0.0674], ["Au", "4d", 0, 0.2242, 0.369], ["Al", "4d", 0, 0.3122, 0.7022]], "relaxed_in": "r²SCAN", "before_relaxation": {"source": "a calculated one from the Open Quantum Materials Database", "space_group": "Imm2", "cell": {"a": 4.672, "b": 7.702, "c": 7.917}, "sites": [["La", "2a", 0, 0, 0], ["La", "2b", 0, 0.5, 0.0717], ["Au", "4d", 0, 0.2213, 0.3714], ["Al", "4d", 0, 0.3133, 0.7039]]}}, "values": {"formation_energy_eV_per_atom": -0.819, "energy_above_hull_meV_per_atom": 0, "cohesive_energy_eV_per_atom": 4.47, "band_gap_eV": 0.0, "states_at_fermi_level_per_eV_per_atom": 0.52, "unenhanced_sommerfeld_coefficient_mJ_per_K2_per_mol_of_atoms": 1.22, "density_g_per_cm3": 8.48, "volume_Å3_per_atom": 23.67, "magnetic_order": "none", "formation_energy_with_spin_orbit_eV_per_atom": -0.848, "band_gap_with_spin_orbit_eV": 0.0, "states_at_fermi_level_with_spin_orbit_per_eV_per_atom": 0.53, "dimensions_of_bonding": 3, "is_polar": true, "nearest_neighbours_Å": {"Au–Al": 2.69, "La–Al": 3.17, "La–Au": 3.2}, "neighbours": {"La1": "6 Al (4 at 3.17 and 2 at 3.37 Å), 6 Au (4 at 3.32 and 2 at 3.39 Å) and 2 La at 3.90 Å", "La2": "6 Au (2 at 3.20 and 4 at 3.30 Å), 6 Al (2 at 3.23 and 4 at 3.52 Å) and 2 La at 3.90 Å", "Au": "3 Al (2 at 2.69 and 1 at 2.72 Å), 6 La at 3.20 to 3.39 Å and 1 Au at 3.46 Å", "Al": "3 Au (2 at 2.69 and 1 at 2.72 Å), 1 Al at 2.90 Å and 6 La at 3.17 to 3.52 Å"}, "lowest_mixture_of_other_formulas": [{"formula": "LaAuAl3", "space_group": "I4mm", "share_of_atoms": 0.556, "formation_energy_eV_per_atom": -0.721, "structure_is_from": "the Materials Project"}, {"formula": "LaAu", "space_group": "Cmcm", "share_of_atoms": 0.444, "formation_energy_eV_per_atom": -0.9, "structure_is_from": "the Materials Project"}], "energy_above_that_mixture_meV_per_atom": -18}, "notes_on_the_results": {"notes": ["DFT reaches this structure both by itself and after a learned potential has taken the relaxation's first steps. No distortion of lower symmetry was looked for, except any that an order of spins or orbitals brings, so the crystal may be unstable against one.", "Another structure of this formula, one from the Materials Project in space group Pnma, lies 23 meV per atom above the crystal.", "No lower state came from starting with parallel or opposed spins."]}, "run_times": {"relaxation_and_ground_state": ["The learned potential PET-MAD, first guess at the structure, which DFT may not use (6 atoms): 13 s on 4 vCPUs (AMD EPYC).", "Our DFT code, r²SCAN single point, 10 runs: from 12 s (6 atoms, 256 k-points, light settings) to 37 s (12 atoms, 128 k-points, spin-polarised, light settings) on 4 vCPUs (AMD EPYC), summing to 3.4 min.", "Our DFT code, r²SCAN single point, 2 runs (12 atoms, 128 k-points, spin-polarised, light settings): 14 to 20 s each on 16 vCPUs (AMD EPYC).", "Our DFT code, r²SCAN relaxation, 2 runs (6 atoms): 11 s (96 k-points, 4 steps) and 26 s (256 k-points, 7 steps) on 4 vCPUs (AMD EPYC).", "Our DFT code, r²SCAN single point with band energies (6 atoms, 320 k-points, bands at 231 k-points): 12 s on 16 vCPUs (AMD EPYC).", "Our DFT code, r²SCAN single point with density of states (6 atoms, 144 k-points, 1,152-point k-mesh for the density of states): 26 s on 4 vCPUs (AMD EPYC).", "Our DFT code, r²SCAN+SOC single point with density of states (6 atoms, 144 k-points, 1,152-point k-mesh for the density of states): 23 s on 16 vCPUs (AMD EPYC).", "Together these used 37 vCPU-minutes."]}}